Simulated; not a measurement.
{"formula": "Ti2VSe4", "space_group": "C2/m", "property": "a calculation that gave no result", "of": {"calculation": "a fit to the energies of spin orders", "settings": {"transition": "Néel"}}, "method": {"name": "a fit to the energies of spin orders, for the crystal as relaxed in r²SCAN", "program": "The DFT code for the ground state"}, "notes": ["The remaining notes are on the crystal's structure and ground state.", "r²SCAN can choose the wrong magnetic order, or give one to a crystal that really has none."], "caution": "The crystal's structure or ground state is in some doubt; see the notes after the results.", "structure": {"cell": {"a": 13.615, "b": 3.606, "c": 6.385, "beta": 116.82}, "sites": [["Ti", "4i", 0.2539, 0, 0.2896], ["V", "2a", 0, 0, 0], ["Se", "4i", 0.115, 0, 0.4508], ["Se", "4i", 0.3665, 0, 0.028]], "relaxed_in": "r²SCAN", "starting_structure": "a calculated one from the Materials Project"}, "ground_state": {"method": "r²SCAN", "program": "dft", "energy_above_hull_meV_per_atom": 0, "magnetic_order": "antiferromagnetic"}, "notes_on_the_results": {"notes": ["Like atoms have unlike moments in this crystal, so its orders don't differ by their spins' directions alone.", "The remaining notes are on the crystal's structure and ground state.", "Learned potentials relaxed some other structures of this formula and put them higher, and DFT didn't calculate them, so one may still be lower.", "In its magnetic order, a distortion shifts atoms by up to 0.10 Å, which is averaged out in the structure that is given.", "Calculated moments can open a gap as narrow as this crystal's in one that is really a metal, as r²SCAN's do in TaSe₂, though a real gap may also be wider."]}}